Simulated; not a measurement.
{"series": "Wet etching by HF, with 6 further water molecules: Si(OSiH₃)–OSiH₃, with OH or F on the centre", "what_changes": "the number of F groups on the centre", "about": "These values are gathered from the members' own records, and the series may have further members that aren't given here. A pair of members is compared in the methods that have both. The methods disagree on it if two put it in opposite orders, each by more than any stated margin, and it's otherwise too close to tell if one is within that margin. Signs are counted likewise. A percentage is null where the mean size is within the margin. Agreement between methods doesn't show that they're right.", "quantities": [{"quantity": "the free-energy barrier at 25 °C, in kJ/mol, as the largest rise from the separate reactants, their complex or an intermediate", "methods_and_checks": ["Each cluster is a free molecule, whose name gives the bond that breaks after a dash, or as atoms 1 and 2 of its SMILES, and one step's rate isn't a film's etch rate. The functionals' values are def2-TZVPD single points by PySCF 2.15.1, in SMD water unless another continuum is named, on B3LYP-D4's structures, which a learned potential proposed, and with B3LYP-D4's vibrations. Any CCSD(T) is Psi4 1.11's DLPNO, with MP2's correction to the basis limit and ωB97M-V's solvation. The separate reactants are the cluster alone, and the etchant with its waters, each at 1 mol/L but for water, which is pure. Every method's barrier is along the path whose top is the lowest found by ωB97M-V, though it may start from a minimum beside that path, and every method's highest free energy is on that same path, which needn't be the lowest by the other methods. These calculations missed their check against measurements. ωB97M-V's barriers are 13 kJ/mol (17%) off on average for molecules in water, and order 49 of 53 clearly different pairs rightly, but its differences are about as far off as the measured ones are large. Against films' etch rates it's 27 kJ/mol (30%) off for Si, Ge and their compounds, and 44 (54%) too low for metals' oxides. It orders only 24 of 35 clear pairs of films rightly, and wrongly makes nitride faster than silica in dilute HF, and Ge slower than Si in H₂O₂."], "members": [{"member": "Si(OSiH₃)(OH)₂–OSiH₃", "note": "Associative.", "ωB97M-V": 59.3, "PBE0-D3(BJ)": 61.7, "r²SCAN-D4": 52.1, "LC-ωPBE-D3(BJ)": 65.1, "ωB97M-V in C-PCM": 68.1}, {"member": "Si(OSiH₃)F₂–OSiH₃", "note": "Associative.", "ωB97M-V": 41.0, "PBE0-D3(BJ)": 53.0, "r²SCAN-D4": 35.7, "LC-ωPBE-D3(BJ)": 45.8}]}, {"quantity": "the path's highest free energy above the separate reactants at 25 °C, in kJ/mol", "methods_and_checks": ["Each cluster is a free molecule, whose name gives the bond that breaks after a dash, or as atoms 1 and 2 of its SMILES, and one step's rate isn't a film's etch rate. The functionals' values are def2-TZVPD single points by PySCF 2.15.1, in SMD water unless another continuum is named, on B3LYP-D4's structures, which a learned potential proposed, and with B3LYP-D4's vibrations. Any CCSD(T) is Psi4 1.11's DLPNO, with MP2's correction to the basis limit and ωB97M-V's solvation. The separate reactants are the cluster alone, and the etchant with its waters, each at 1 mol/L but for water, which is pure. Every method's barrier is along the path whose top is the lowest found by ωB97M-V, though it may start from a minimum beside that path, and every method's highest free energy is on that same path, which needn't be the lowest by the other methods. These calculations missed their check against measurements. ωB97M-V's barriers are 13 kJ/mol (17%) off on average for molecules in water, and order 49 of 53 clearly different pairs rightly, but its differences are about as far off as the measured ones are large. Against films' etch rates it's 27 kJ/mol (30%) off for Si, Ge and their compounds, and 44 (54%) too low for metals' oxides. It orders only 24 of 35 clear pairs of films rightly, and wrongly makes nitride faster than silica in dilute HF, and Ge slower than Si in H₂O₂."], "members": [{"member": "Si(OSiH₃)(OH)₂–OSiH₃", "ωB97M-V": 59.3, "PBE0-D3(BJ)": 61.7, "r²SCAN-D4": 52.1, "LC-ωPBE-D3(BJ)": 65.1, "ωB97M-V in C-PCM": 68.1}, {"member": "Si(OSiH₃)F₂–OSiH₃", "ωB97M-V": 41.0, "PBE0-D3(BJ)": 53.0, "r²SCAN-D4": 35.7, "LC-ωPBE-D3(BJ)": 45.8}]}, {"quantity": "the free energy of the whole reaction with the neutral reagent, between separate molecules with no explicit water at 25 °C, in kJ/mol", "methods_and_checks": ["Each cluster is a free molecule, whose name gives the bond that breaks after a dash, or as atoms 1 and 2 of its SMILES, and one step's rate isn't a film's etch rate. The functionals' values are def2-TZVPD single points by PySCF 2.15.1, in SMD water unless another continuum is named, on B3LYP-D4's structures, which a learned potential proposed, and with B3LYP-D4's vibrations. Any CCSD(T) is Psi4 1.11's DLPNO, with MP2's correction to the basis limit and ωB97M-V's solvation. The separate reactants are the cluster alone, and the etchant with its waters, each at 1 mol/L but for water, which is pure.", "Against eight measured equilibria, ωB97M-V's net reactions are 28 kJ/mol (109%) too favourable for the four in which HF replaces a borate's OH, and 6 (47%) off on average for the rest.", "Against the NBS tables (Wagman et al., J. Phys. Chem. Ref. Data 11, Suppl. 2, 1982), ωB97M-V in SMD hydrates a lone HF 14 kJ/mol (43%) too weakly, and a water 4 kJ/mol (16%) too strongly, which by itself makes the side with HF too high."], "members": [{"member": "Si(OSiH₃)(OH)₂–OSiH₃", "ωB97M-V": -26.8, "PBE0-D3(BJ)": -24.6, "r²SCAN-D4": -29.7, "LC-ωPBE-D3(BJ)": -23.0, "CCSD(T)": -25.6, "ωB97M-V in C-PCM": -24.1}, {"member": "Si(OSiH₃)F₂–OSiH₃", "ωB97M-V": -13.7, "PBE0-D3(BJ)": -11.6, "r²SCAN-D4": -17.3, "LC-ωPBE-D3(BJ)": -9.1, "CCSD(T)": -13.4, "ωB97M-V in C-PCM": -10.6}], "agreement": {"margin": 4.0, "all methods": {"on_each_member's_sign": {"agree": 2, "disagree": 0}, "on_each_pair's_order": {"agree": 1, "disagree": 0}}, "PBE0-D3(BJ) against ωB97M-V": {"on_each_member's_sign": {"agree": 2, "disagree": 0}, "on_each_pair's_order": {"agree": 1, "disagree": 0}, "mean_difference": 2.15, "mean_absolute_difference_as_percent_of_the_mean_size": 10.6, "mean_absolute_difference_in_changes_between_members_as_percent_of_their_mean_size": 0.8}, "r²SCAN-D4 against ωB97M-V": {"on_each_member's_sign": {"agree": 2, "disagree": 0}, "on_each_pair's_order": {"agree": 1, "disagree": 0}, "mean_difference": -3.25, "mean_absolute_difference_as_percent_of_the_mean_size": 16.0, "mean_absolute_difference_in_changes_between_members_as_percent_of_their_mean_size": 5.3}, "LC-ωPBE-D3(BJ) against ωB97M-V": {"on_each_member's_sign": {"agree": 2, "disagree": 0}, "on_each_pair's_order": {"agree": 1, "disagree": 0}, "mean_difference": 4.2, "mean_absolute_difference_as_percent_of_the_mean_size": 20.7, "mean_absolute_difference_in_changes_between_members_as_percent_of_their_mean_size": 6.1}, "CCSD(T) against ωB97M-V": {"on_each_member's_sign": {"agree": 2, "disagree": 0}, "on_each_pair's_order": {"agree": 1, "disagree": 0}, "mean_difference": 0.75, "mean_absolute_difference_as_percent_of_the_mean_size": 3.7, "mean_absolute_difference_in_changes_between_members_as_percent_of_their_mean_size": 6.9}, "ωB97M-V in C-PCM against ωB97M-V": {"on_each_member's_sign": {"agree": 2, "disagree": 0}, "on_each_pair's_order": {"agree": 1, "disagree": 0}, "mean_difference": 2.9, "mean_absolute_difference_as_percent_of_the_mean_size": 14.3, "mean_absolute_difference_in_changes_between_members_as_percent_of_their_mean_size": 3.1}}}]}